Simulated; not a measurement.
{"formula": "ZrMo2O8", "space_group": "C2/m", "property": "point defect", "of": {"defect": "Zr on Mo's site"}, "method": {"name": "DD-RSH-CAM supercell at one k-point, with the atoms relaxed from where r²SCAN+rVV10 left them after a search in PBEsol, and corrected for its size, with r²SCAN+rVV10's changes of energy in a larger supercell of 132 atoms", "program": "VASP 6.6.1, with our DFT code for the band gap and the permittivities, and pydefect 0.10.1 for the correction", "known_error": "This sort of defect wasn't checked systematically, but donors' levels deeper than 0.1 eV were 0.4 eV from measured ones on average, and anion vacancies' 0.2 eV; those tests had no larger supercell and no relaxation in the hybrid."}, "notes": ["Charges from +4 to −2 were calculated, in a supercell of 66 atoms whose images lie 9.7 Å apart. There, at one mean-value k-point, away from Γ, VASP relaxed 38 defect structures with PBEsol, and then, with r²SCAN+rVV10, the best at each charge that the defect held. A relaxation stops, often at its first step in the second functional, once it is predicted to gain under 4 meV more in the first or 8 meV in the second, and that gain is counted. One that runs out of steps may have up to 50 meV left. The size correction (after Kumagai and Oba) uses a static permittivity of 10 to 24 by axis.", "The remaining notes are on the crystal's structure and ground state.", "In a wide-gap oxide of Ti, V, Nb, Ta, Mo or W, the gap in r²SCAN+rVV10 is typically 0 to 15% below the measured edge of absorption, by our tests."], "caution": "Some of these results are doubtful; see the notes after them.", "structure": {"cell": {"a": 9.713, "b": 6.024, "c": 5.383, "beta": 94.35}, "sites": [["Zr", "2a", 0, 0, 0], ["Mo", "4i", 0.3452, 0, 0.3172], ["O", "4i", 0.1612, 0, 0.284], ["O", "4i", 0.3882, 0, 0.6325], ["O", "8j", 0.107, 0.2446, 0.8243]], "relaxed_in": "r²SCAN+rVV10", "starting_structure": "a calculated one from the Materials Project"}, "values": {"host_band_gap_eV": 5.92, "stable_charges": null, "transition_levels": [{"charges": "+4/+2", "above_valence_band_eV": 2.67, "below_conduction_band_eV": 3.25}, {"charges": "+2/+1", "above_valence_band_eV": 2.83, "below_conduction_band_eV": 3.08}, {"charges": "+1/-1", "above_valence_band_eV": null, "below_conduction_band_eV": null}, {"charges": "-1/-2", "above_valence_band_eV": 3.23, "below_conduction_band_eV": 2.69}]}, "ground_state": {"method": "r²SCAN+rVV10", "program": "our DFT code", "energy_above_hull_meV_per_atom": 26, "magnetic_order": "none"}, "notes_on_the_results": {"notes": ["VASP then relaxed the perfect cell and seven of the defect's structures in DD-RSH-CAM, on the same lattice but without dispersion forces. The perfect cell's atoms moved by up to 0.13 Å, which gained 1.62 eV, and the defect's structures were given the same moves beforehand. The valence-band top is the perfect cell's highest level, moved by r²SCAN's step from its k-point to the true top. The gap of 5.92 eV is DD-RSH-CAM's by our DFT code on r²SCAN's structure, plus the 0.32 eV by which relaxing widened it at the cell's k-point. DD-RSH-CAM's share of exact exchange falls from 100% at short range to 24% at long range, which is the inverse of the crystal's electronic permittivity, and is half way between at 0.4 Å. Where a band edge is made of d levels whose shell isn't full, DD-RSH-CAM's gap can be far too wide: by 1 to 3 eV in the monoxides from MnO to NiO (Liu et al., 2020, J. Phys.: Condens. Matter 32, 015502). In our tests it is 0.7 eV too wide in TiO₂, whose shell is empty, and in LiCoO₂, whose cobalt has no moment, it is 6.5 eV where HSE06 gives 4.2.", "At a charge of 0 it was run only without spin, between two states that have spin. So a lower state there may have been missed, and the level that skips it isn't settled.", "With r²SCAN+rVV10, VASP also relaxed the states that are stable or nearly so in a larger supercell, of 132 atoms whose images lie 12.3 Å apart, and corrected them likewise. That changed their energies by +0.22 eV at +4, +0.16 eV at +3, +0.08 eV at +2, +0.01 eV at +1, −0.02 eV at 0, −0.02 eV at −1 and +0.12 eV at −2. DD-RSH-CAM wasn't run in that cell, and its energies at those charges are given the same changes.", "As the Fermi level rises through the gap, the defect's charge seems to go from +4 to +2, then +1, then −1, then −2. (+4/+2) lies 2.67 eV above the valence-band top and 3.25 eV below the conduction-band bottom. It takes more than one electron at once (negative U), and there the charge +3 lies 0.24 eV higher. (+2/+1) lies 2.83 eV above the valence-band top and 3.08 eV below the conduction-band bottom. (+1/−1) isn't settled, and came out 2.93 eV above the valence-band top and 2.98 eV below the conduction-band bottom. It takes more than one electron at once (negative U), and there the charge 0 lies 0.14 eV higher. (−1/−2) lies 3.23 eV above the valence-band top and 2.69 eV below the conduction-band bottom.", "Counting from the valence-band top, the study from r²SCAN+rVV10's energies, in HSE06's gap of 4.3 eV, has (+4/+3) at 1.28 eV; (+3/+2) at 1.38 eV; (+2/+1) at 1.73 eV; (+1/−2) at 1.77 eV. That puts (+4/+3) 3.01 eV, (+3/+2) 2.90 eV, (+2/+1) 2.56 eV and (+1/−2) 2.51 eV below HSE06's conduction-band bottom.", "At a charge of −2, it has 4 O at 1.96 Å, where Mo had 4 O at 1.68 to 1.76 Å. At a charge of −1, with one unpaired electron and 86% of the atoms' spin on one O, it has 4 O at 1.92 to 2.11 Å, where Mo had 4 O at 1.68 to 1.76 Å. At a charge of +1, with one unpaired electron and 93% of the atoms' spin on two O, it has 5 O at 1.86 to 2.18 Å, where Mo had 4 O at 1.68 to 1.76 Å, and lies 0.4 Å off the site, and one O atom has moved 1.9 Å off its site. At a charge of +2, it has 6 O at 1.88 to 2.28 Å, where Mo had 4 O at 1.68 to 1.76 Å (of which 1 O is now 2.37 Å away), and lies 1.7 Å off the site, and one O atom has moved 2.0 Å off its site. At a charge of +4, with two unpaired electrons and 98% of the atoms' spin on two O, it has 5 O at 1.88 to 2.20 Å, where Mo had 4 O at 1.68 to 1.76 Å (of which 2 O are now 2.86 to 3.25 Å away), and lies 1.9 Å off the site, and one O atom has moved 1.3 Å off its site.", "The defect's own relaxation in DD-RSH-CAM gained 0.35 eV at +4, 0.86 eV at +3, 0.18 eV at +2, 0.26 eV at +1, 0.15 eV at 0, 0.12 eV at −1 and 0.10 eV at −2.", "The following capture's numbers are only for information, and aren't settled, since one of its two states isn't counted as stable. At a charge of +4 the defect can capture an electron from the conduction-band bottom, which frees 3.00 eV. Its luminescence isn't settled, since a carrier has a wide orbital, which in so small a cell gains too much by exchange with itself, so these numbers are only for information. The atoms then rearrange, by 12.7 amu^½ Å in mass-weighted distance, and give 2.04 eV to phonons, so the emission peaks at 0.96 eV. An atom moves by 1.5 Å or more, so that distance is too long if a like site lies nearer. By the forces that set off that motion, the phonons' mean energy is 57 meV, and so the Huang–Rhys factor is 36. That makes the band 0.80 eV wide at half its height in the cold, and 0.90 eV at 300 K. The two states' parabolas cross 0.11 eV up, which is the classical barrier to capture without light. Any error in DD-RSH-CAM's gap passes into these energies. This capture is at the level (+4/+3), 2.91 eV above the valence-band top and 3.00 eV below the conduction-band bottom. That isn't among the levels above, since the state at a charge of +3 misses being stable by 0.24 eV where it comes nearest. In that state, with one unpaired electron and 84% of the atoms' spin on two O, it has 5 O at 1.85 to 2.24 Å, where Mo had 4 O at 1.68 to 1.76 Å (of which 2 O are now 2.28 to 2.76 Å away), and lies 1.8 Å off the site, and one O atom has moved 2.6 Å off its site.", "At a charge of +4 and 0 at least one starting structure didn't settle, or rearranged the whole cell, and is left out. Where Zr has a partly filled d or f shell, its levels are less sure, since its starting structures and spins are r²SCAN's, and a hybrid too can misplace such a shell.", "Each charge's spin was chosen in PBEsol, at a k-point that splits degenerate levels, so a higher one may be the true one. This Zr has no valence electron left to give once the defect's charge is −2, so at +2 the further holes are on the host's atoms, some of which may have formed a new bond. Only the nearest neighbours are listed, so longer bonds may be left out.", "The remaining notes are on the crystal's structure and ground state.", "The crystal's relaxation moved far from the starting structure.", "The crystal lies 26 meV per atom above another structure of this formula, a measured one (COD 1540280) in space group C2/c."]}, "run_times": {"this_property": ["Our DFT code, r²SCAN DFPT permittivity and Born charges with their ground state (11 atoms, 72 k-points, further k-points of its own for the field's response): 10 s on 16 vCPUs (AMD EPYC).", "Our DFT code, RPA@r²SCAN dielectric matrix at one q-point with its ground state (11 atoms, 4 k-points, 655 empty bands, 150 eV screening cutoff): 12 s on 16 vCPUs (AMD EPYC).", "Our DFT code, DD-RSH-CAM single point (11 atoms, 36 k-points): 25 s on 16 vCPUs (AMD EPYC).", "Our DFT code, DD-RSH-CAM's screened stand-in single point with band energies (11 atoms, 36 k-points, bands at 5 k-points): 61 s on 16 vCPUs (AMD EPYC).", "Our DFT code, r²SCAN single point, 2 runs (11 atoms): 8 s (72 k-points) and 14 s (240 k-points) on 4 vCPUs (AMD EPYC).", "Our DFT code, r²SCAN single point with band energies (11 atoms, 72 k-points, bands at 123 k-points): 7 s on 16 vCPUs (AMD EPYC).", "Our DFT code, r²SCAN single point with band energies, 2 runs (11 atoms): 8 s (135 k-points, bands at 4 k-points) and 9 s (72 k-points, bands at 19 k-points) on 4 vCPUs (AMD EPYC).", "Our DFT code, HSE06 single point with band energies (11 atoms, 36 k-points, bands at 5 k-points): 49 s on 16 vCPUs (AMD EPYC).", "Our DFT code, r²SCAN DFPT Γ-point phonons, permittivity and Born charges with their ground state (11 atoms, 72 k-points, further k-points of its own for the field's response): 19 s on 16 vCPUs (AMD EPYC).", "pydefect, finite-size charge corrections, 49 runs: 2 to 3 s each on 4 vCPUs, summing to 2.0 min.", "Its runs, timed or not, include those on the perfect crystal, and the semilocal search for the defect's structures."]}}